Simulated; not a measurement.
{"formula": "PbTaSe2", "space_group": "P-6m2", "property": "the elastic constants, and the bulk, shear and Young's moduli, in a hybrid", "method": {"name": "small strains in a hybrid, starting from the crystal as relaxed in HSEsol", "program": "dft", "run_in": "HSEsol", "in_general": "The crystal is strained slightly along each independent direction, in the hybrid that relaxed it and its own magnetic order. Each cell's atoms are relaxed on a coarse k-mesh, and r²SCAN's change of stress on a fine one corrects for that, except in a magnetic or correlated insulator, or where a strain nearly closes r²SCAN's gap. The moduli are Hill's means at 0 K. The DFT code relaxes the crystal and each strained cell's atoms, and gives the stresses. Our own scripts combine them and fit the constants.", "caveats": ["Those differ slightly, which adds to the error of any difference between the runs, and can by itself fail a check."]}, "caution": "Some of these results are doubtful; see the notes after them.", "structure": {"cell": {"a": 3.413, "c": 9.32}, "sites": [["Pb", "1a", 0, 0, 0], ["Ta", "1d", "1/3", "2/3", 0.5], ["Se", "2g", 0, 0, 0.3234]], "relaxed_in": "HSEsol", "starting_structure": "a measured one from the Crystallography Open Database"}, "values": {"bulk_modulus_in_GPa": 73, "shear_modulus_in_GPa": 26, "Young's_modulus_in_GPa": 69}, "notes_on_the_results": {"notes": ["The DFT code strained the relaxed crystal in HSEsol. Its largest moment is 0.09 μB. Its stresses are corrected for a coarse k-mesh by runs of r²SCAN. r²SCAN has next to no gap there, so a second coarse mesh checks that correction.", "Elastic constants in GPa (atoms relaxed under strains of about 2%, x along a and y in the plane of a and b): C₁₁ = 151, C₁₂ = 43.2, C₁₃ = 23.6, C₃₃ = 173, C₄₄ = 5.8.", "A polycrystal, by Hill's mean: bulk modulus 72.8 GPa, shear modulus 25.7 GPa, Young's modulus 69.0 GPa, Poisson's ratio 0.34. The crystal is so anisotropic that the mean is only a rough guide, since Reuss's and Voigt's bounds put the shear modulus between 12.7 and 38.7 GPa.", "With 400 k-points on the coarse mesh in place of 324, the bulk and shear moduli are 72.6 and 25.8 GPa, and single strains' stiffnesses move by up to 3%.", "Held at HSEsol's lattice and not its own, and with its atoms relaxed, r²SCAN gives a bulk modulus of 79.2 GPa and a shear modulus of 22.7 GPa."], "on_the_method": {"caveats": ["The DFT code strained the relaxed crystal in HSEsol. Its largest moment is 0.09 μB. Its stresses are corrected for a coarse k-mesh by runs of r²SCAN.", "With 400 k-points on the coarse mesh in place of 324, the bulk and shear moduli are 72.6 and 25.8 GPa, and single strains' stiffnesses move by up to 3%."]}}, "run_times": {"this_calculation": ["r²SCAN relaxation in a fixed cell for the elastic constants, 10 runs (4 atoms, 3,872 k-points, spin-polarised): from 58 s (4 steps) to 8.2 min (5 steps) on 16 vCPUs, summing to 33 min.", "HSEsol relaxation in a fixed cell for the elastic constants, 10 runs (4 atoms, 324 k-points, spin-polarised): from 2.1 min to 11 min (both of those: 3 steps) on 16 vCPUs, summing to 47 min.", "r²SCAN single point for the elastic constants, 9 runs (4 atoms): from 9 s (324 k-points) to 19 s (400 k-points) on 4 vCPUs (AMD EPYC), summing to 2.0 min.", "r²SCAN single point for the elastic constants, 3 runs (4 atoms, 3,872 k-points): 26 to 29 s each on 4 vCPUs (AMD EPYC), summing to 83 s.", "r²SCAN single point for the elastic constants, 2 runs (4 atoms, 3,872 k-points): 18 s each on 16 vCPUs (AMD EPYC).", "HSEsol single point for the elastic constants, 4 runs (4 atoms, 400 k-points): 30 to 90 s each on 16 vCPUs, summing to 3.9 min.", "Together these used 23 vCPU-hours."]}}